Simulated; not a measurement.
{"material": "amorphous Co₇₄Ge₁₃Sc₁₃", "nominal_atomic_percent": {"Co": 74.0, "Ge": 13.0, "Sc": 13.0}, "how_its_cells_were_made": "The learned potential PET-OMat-S 1.0 cooled 4 melts of about 100 atoms (starting temperature 1600 to 2000 K) at 13 to 16 K/ps, with its pressure corrected to DFT's, to 45% of their starting temperature, and then to 300 K in a few ps. VASP, in r²SCAN at one k-point, with collinear spin from a ferromagnetic start, then relaxed each glass's atoms and volume at 0 K. So fast a quench leaves more disorder than a real glass has, and the composition may really crystallise or unmix.", "cell": "Number 3 of 4. One cell's values scatter about the glass's.", "atoms_in_the_cell": {"Co": 73, "Ge": 13, "Sc": 13}, "structure": {"method": "A learned potential's quench, relaxed in r²SCAN by VASP.", "cubic_cell_side_angstrom": 10.806, "positions_angstrom": {"Co": [[4.13, 8.48, 9.81], [3.96, 1.56, 6.69], [4.36, 6.67, 0.5], [3.7, 10.63, 0.04], [7.06, 2.38, 9.19], [2.89, 7.79, 4.68], [10.19, 4.99, 6.42], [3.37, 5.84, 6.2], [9.2, 3.57, 4.76], [4.94, 7.68, 5.86], [7.21, 7.37, 4.53], [4.36, 1.88, 9.18], [7.33, 3.51, 1.1], [2.64, 3.69, 9.71], [4.34, 3.61, 5.18], [8.33, 0.37, 9.03], [1.74, 1.13, 10.26], [3.22, 8.04, 7.48], [2.16, 2.07, 8.01], [0.6, 4.3, 4.58], [6.47, 5.73, 1.09], [10.15, 10.5, 10.58], [3.5, 2.35, 0.64], [8.04, 5.44, 5.78], [2.89, 0.79, 2.17], [8.01, 8.88, 9.61], [2.03, 7.72, 10.75], [5.08, 9.16, 3.8], [9.58, 10.77, 2.39], [1.2, 3.3, 0.76], [0.05, 2.69, 6.68], [0.99, 7.26, 8.35], [4.08, 9.93, 6.04], [5.95, 10.63, 9.77], [10.36, 7.0, 1.65], [6.61, 9.35, 5.66], [0.38, 9.51, 4.53], [1.1, 6.53, 5.97], [0.45, 3.16, 9.18], [8.05, 9.65, 7.35], [0.81, 5.08, 2.33], [1.82, 0.44, 6.29], [1.32, 4.78, 7.71], [5.8, 2.87, 7.2], [3.78, 3.98, 7.63], [9.53, 5.87, 3.86], [10.24, 10.72, 6.51], [10.2, 3.23, 2.55], [9.04, 4.98, 1.58], [7.9, 7.09, 2.37], [9.43, 8.52, 3.33], [7.29, 9.67, 3.04], [5.68, 8.92, 8.0], [8.91, 8.96, 1.06], [7.03, 7.29, 6.99], [9.31, 3.84, 8.35], [3.68, 8.87, 1.77], [3.29, 1.47, 4.44], [1.56, 9.6, 9.43], [7.36, 4.98, 3.34], [2.43, 6.85, 2.04], [8.53, 6.81, 0.12], [10.16, 9.31, 8.37], [4.96, 6.38, 7.94], [10.53, 8.13, 10.32], [8.02, 4.69, 10.06], [7.72, 0.13, 0.58], [3.1, 4.76, 1.23], [2.22, 3.26, 5.88], [6.05, 0.46, 7.5], [5.7, 5.43, 5.71], [5.19, 0.16, 2.18], [2.73, 5.33, 4.03]], "Ge": [[1.18, 8.98, 6.72], [8.75, 10.53, 4.75], [6.99, 4.79, 7.86], [2.95, 6.06, 9.18], [3.68, 10.49, 8.36], [6.45, 6.92, 9.65], [2.31, 3.16, 3.04], [10.71, 0.96, 8.52], [0.53, 1.19, 1.53], [6.76, 3.32, 4.94], [5.86, 1.74, 0.48], [2.69, 10.07, 4.0], [0.74, 7.21, 3.73]], "Sc": [[4.97, 6.58, 3.23], [8.35, 1.81, 6.73], [0.42, 5.43, 10.44], [5.19, 4.29, 10.03], [0.39, 1.39, 4.34], [5.07, 3.45, 2.58], [5.72, 0.81, 4.81], [6.13, 8.72, 0.92], [9.39, 2.37, 10.77], [7.88, 1.78, 2.88], [9.5, 7.91, 5.82], [9.19, 6.6, 8.4], [1.05, 9.36, 1.76]]}}, "density": {"method": "The volume that VASP's r²SCAN gave after the learned potential's quench.", "known_error": "Against 31 measured amorphous metals it was 3% high on average, and its root-mean-square error in a change was 9%.", "g_per_cm3": 7.67}}